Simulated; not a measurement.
{"formula": "Cs2HfF6", "space_group": "P-3m1", "property": "Seebeck coefficient against doping and temperature", "of": {"carriers": "electrons"}, "method": {"name": "Boltzmann equation at a constant relaxation time, on HSE06's bands with spin–orbit coupling, as our own script fitted them to its levels and r²SCAN's", "program": "The DFT code and BoltzTraP2 26.3.1", "known_error": "In our only tests with gaps over 1 eV in r²SCAN, on three oxides and TiCoSb, whose gaps reach 2.2 eV, it fell short of all 14 measured coefficients, typically by a third."}, "notes": ["BoltzTraP2 interpolated the bands from 37 k-points that symmetry leaves distinct, and misses further points near the edges by about 3 meV.", "Each mass is that of one parabolic band with as many electrons and the same conductivity or Seebeck coefficient.", "The values without an axis are for grains of all orientations side by side.", "While one sign of carrier conducts, the coefficient depends on how the relaxation time changes with energy, and not on its length. The second set of values has scattering in proportion to the density of states, which in doped crystals missed measurements by more, nearly always falling short, and sometimes had the wrong sign.", "The highest power factor is sought among the dopings of 10¹⁷ to 10²¹ per cm³ that give the coefficient the carriers' own sign, and leave the Fermi level within 0.5 eV of the gap.", "Doping only moves the Fermi level in the static crystal's bands, which is crude at 10²¹ per cm³. Phonon drag and polarons are left out, and whether the crystal can be so doped or so heated isn't calculated.", "The remaining notes are on the crystal's structure and ground state.", "The gap of a halide in r²SCAN is typically 25 to 35% too narrow, by our tests."], "caution": "The crystal's structure or ground state is in some doubt; see the notes after the results.", "structure": {"cell": {"a": 6.382, "c": 4.982}, "sites": [["Cs", "2d", "1/3", "2/3", 0.3033], ["Hf", "1a", 0, 0, 0], ["F", "6i", 0.1514, 0.8486, 0.7778]], "relaxed_in": "r²SCAN", "starting_structure": "a measured one from the Crystallography Open Database"}, "values": {"net_doping_per_cm3": [1e+18, 1e+19, 1e+20, 1e+21], "seebeck_coefficient_microvolt_per_K": {"300 K": [-416, -224, -71, -25], "600 K": [-506, -310, -134, -54], "900 K": [-586, -389, -206, -91]}, "seebeck_coefficient_with_scattering_by_density_of_states_microvolt_per_K": {"300 K": [-364, -176, -31, 75], "600 K": [-448, -252, -73, 61], "900 K": [-516, -319, -131, 20]}, "seebeck_coefficient_by_axis_microvolt_per_K": {"a": {"300 K": [-415, -223, -70, -26], "600 K": [-505, -309, -134, -56], "900 K": [-585, -389, -206, -93]}, "c": {"300 K": [-416, -224, -72, -22], "600 K": [-507, -311, -135, -51], "900 K": [-586, -389, -206, -87]}}, "conductivity_over_relaxation_time_1e18_per_ohm_m_s": {"300 K": [0.049, 0.48, 4.2, 13], "600 K": [0.041, 0.4, 3.4, 12], "900 K": [0.026, 0.25, 2.1, 9.3]}, "conductivity_over_relaxation_time_by_axis_1e18_per_ohm_m_s": {"a": {"300 K": [0.048, 0.47, 4.0, 13], "600 K": [0.04, 0.39, 3.3, 11], "900 K": [0.025, 0.24, 2.1, 9.1]}, "c": {"300 K": [0.051, 0.5, 4.4, 14], "600 K": [0.043, 0.42, 3.6, 12], "900 K": [0.027, 0.26, 2.3, 9.9]}}, "fermi_level_above_the_conduction_band_bottom_eV": {"300 K": [-0.06, 0.01, 0.13, 0.37], "600 K": [-0.18, -0.06, 0.1, 0.31], "900 K": [-0.35, -0.17, 0.02, 0.25]}, "conductivity_mass_in_electron_masses": {"300 K": [0.58, 0.59, 0.68, 2.1], "600 K": [0.69, 0.7, 0.83, 2.4], "900 K": [1.1, 1.1, 1.3, 3.0]}, "seebeck_mass_in_electron_masses": {"300 K": [0.55, 0.54, 0.52, 0.83], "600 K": [0.55, 0.55, 0.56, 0.92], "900 K": [0.68, 0.69, 0.73, 1.1]}, "highest_power_factor_over_relaxation_time_1e10_W_per_m_K2_s": {"300 K": 2.8, "600 K": 6.2, "900 K": 9.6}, "doping_at_that_power_factor_per_cm3": {"300 K": 3e+19, "600 K": 7e+19, "900 K": 2e+20}, "seebeck_coefficient_at_that_power_factor_microvolt_per_K": {"300 K": -146, "600 K": -160, "900 K": -163}, "gap_of_these_bands_eV": 9.53}, "ground_state": {"method": "r²SCAN", "program": "dft", "energy_above_hull_meV_per_atom": 0, "magnetic_order": "none"}, "notes_on_the_results": {"notes": ["The bands are r²SCAN's, corrected by a fit to HSE06's own levels at 44 k-points. Near the edges the fit misses a point that is left out of it by about 5 meV, on average.", "The bands have a gap of 9.53 eV, against a gap of 8.21 eV in r²SCAN with spin–orbit coupling.", "Within 0.3 eV of their bottom, the conduction bands have minima at Γ (one valley).", "The remaining notes are on the crystal's structure and ground state.", "Learned potentials relaxed some other structures of this formula and put them higher, and DFT didn't calculate them, so one may still be lower."]}, "run_times": {"this_property": ["r²SCAN+SOC single point with band energies, 2 runs (9 atoms, 60 k-points): 8 s (bands at 27 k-points) and 12 s (bands at 31 k-points) on 16 vCPUs (AMD EPYC).", "r²SCAN+SOC single point with band energies, 2 runs (9 atoms, 60 k-points): 12 s (bands at 3 k-points) and 16 s (bands at 10 k-points) on 4 vCPUs (AMD EPYC).", "Gaussian-process model of a hybrid's correction to the bands, 4 runs: 1 to 2 s each on 4 vCPUs, summing to 7 s.", "HSE06+SOC single point with band energies, 3 runs (9 atoms, 36 k-points, light settings): from 54 s (bands at 3 k-points) to 1.7 min (bands at 18 k-points) on 16 vCPUs (AMD EPYC), summing to 3.9 min.", "BoltzTraP2, band interpolation and Boltzmann transport (9 atoms, 17 bands, 37 irreducible k-points): 8 s on 4 vCPUs (AMD EPYC).", "BoltzTraP2, band interpolation and search for valleys (9 atoms, 17 bands, 37 irreducible k-points): 2 s on 4 vCPUs (Intel Xeon).", "Together these used 71 vCPU-minutes."]}}